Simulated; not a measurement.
{"formula": "In2SiTe", "space_group": "I-42d", "property": "Seebeck coefficient against doping and temperature", "of": {"carriers": "holes"}, "method": {"name": "Boltzmann equation at a constant relaxation time, on r²SCAN's bands with spin–orbit coupling and without rVV10", "program": "The DFT code and BoltzTraP2 26.3.1", "known_error": "In our tests on 18 doped crystals with gaps under 1 eV in r²SCAN, it missed 76 measured coefficients by 24 μV/K in the median, and nine in ten by under 100."}, "notes": ["BoltzTraP2 interpolated the bands from 159 k-points that symmetry leaves distinct, and misses further points near the edges by about 1 meV.", "Each mass is that of one parabolic band with as many holes and the same conductivity or Seebeck coefficient. Those are of the holes alone, and count the undoped crystal's own among them.", "The values without an axis are for grains of all orientations side by side.", "While one sign of carrier conducts, the coefficient depends on how the relaxation time changes with energy, and not on its length. The second set of values has scattering in proportion to the density of states, which in doped crystals missed measurements by more, nearly always falling short, and sometimes had the wrong sign.", "Doping only moves the Fermi level in the static crystal's bands, which is crude at 10²¹ per cm³. Phonon drag and polarons are left out, and whether the crystal can be so doped or so heated isn't calculated.", "The remaining notes are on the crystal's structure and ground state.", "Without spin–orbit coupling, a narrow gap in r²SCAN+rVV10 of a compound of Sb, Te, Hg or Tl can be too wide as well as too narrow.", "With spin–orbit coupling a gap in r²SCAN+rVV10 is usually too narrow, so it needn't be nearer the real one than the gap without."], "caution": "Some of these results are doubtful; see the notes after them.", "structure": {"cell": {"a": 6.312, "c": 12.643}, "sites": [["In", "8d", 0.2011, 0.25, 0.125], ["Si", "4a", 0, 0, 0], ["Te", "4b", 0, 0, 0.5]], "relaxed_in": "r²SCAN+rVV10", "starting_structure": "a calculated one from the Alexandria database"}, "values": {"net_doping_per_cm3": [1e+18, 1e+19, 1e+20, 1e+21], "seebeck_coefficient_microvolt_per_K": {"300 K": [396, 229, 106, 38], "600 K": [548, 355, 186, 74], "900 K": [491, 429, 246, 106]}, "seebeck_coefficient_with_scattering_by_density_of_states_microvolt_per_K": {"300 K": [252, 100, 49, 9], "600 K": [404, 224, 97, 22], "900 K": [-249, 280, 143, 38]}, "seebeck_coefficient_by_axis_microvolt_per_K": {"a": {"300 K": [387, 224, 106, 36], "600 K": [544, 352, 184, 71], "900 K": [488, 425, 243, 102]}, "c": {"300 K": [422, 243, 105, 41], "600 K": [556, 362, 189, 81], "900 K": [497, 437, 253, 115]}}, "conductivity_over_relaxation_time_1e18_per_ohm_m_s": {"300 K": [0.071, 0.64, 5.7, 46], "600 K": [0.059, 0.58, 5.5, 45], "900 K": [0.061, 0.53, 5.1, 43]}, "conductivity_over_relaxation_time_by_axis_1e18_per_ohm_m_s": {"a": {"300 K": [0.079, 0.69, 6.0, 47], "600 K": [0.062, 0.61, 5.7, 46], "900 K": [0.063, 0.55, 5.3, 44]}, "c": {"300 K": [0.056, 0.55, 5.2, 45], "600 K": [0.052, 0.51, 4.9, 44], "900 K": [0.055, 0.49, 4.7, 43]}}, "undoped_seebeck_coefficient_microvolt_per_K": {"600 K": -449, "900 K": -317}, "undoped_seebeck_coefficient_with_scattering_by_density_of_states_microvolt_per_K": {"600 K": -611, "900 K": -408}, "undoped_seebeck_coefficient_by_axis_microvolt_per_K": {"a": {"600 K": -445, "900 K": -316}, "c": {"600 K": -458, "900 K": -319}}, "undoped_conductivity_over_relaxation_time_1e18_per_ohm_m_s": {"600 K": 0.0021, "900 K": 0.045}, "undoped_conductivity_over_relaxation_time_by_axis_1e18_per_ohm_m_s": {"a": {"600 K": 0.0022, "900 K": 0.047}, "c": {"600 K": 0.0019, "900 K": 0.042}}, "undoped_carriers_of_each_sign_per_cm3": {"600 K": 5500000000000000.0, "900 K": 1.7e+17}, "fermi_level_below_the_valence_band_top_eV": {"300 K": [-0.04, 0.03, 0.13, 0.38], "600 K": [-0.17, -0.04, 0.1, 0.37], "900 K": [-0.32, -0.14, 0.05, 0.35]}, "conductivity_mass_in_electron_masses": {"300 K": [0.4, 0.44, 0.49, 0.61], "600 K": [0.48, 0.49, 0.52, 0.62], "900 K": [0.53, 0.53, 0.55, 0.65]}, "seebeck_mass_in_electron_masses": {"300 K": [0.47, 0.57, 0.83, 1.3], "600 K": [0.76, 0.79, 0.91, 1.3], "900 K": [0.94, 0.95, 1.0, 1.3]}, "highest_power_factor_over_relaxation_time_1e10_W_per_m_K2_s": {"300 K": 6.7, "600 K": 25, "900 K": 49}, "doping_at_that_power_factor_per_cm3": {"300 K": 5e+20, "600 K": 1e+21, "900 K": 1e+21}, "seebeck_coefficient_at_that_power_factor_microvolt_per_K": {"300 K": 50, "600 K": 75, "900 K": 108}, "with_a_coefficient_of_at_least_100_microvolt_per_K": {"highest_power_factor_over_relaxation_time_1e10_W_per_m_K2_s": {"300 K": 6.5, "600 K": 24}, "doping_at_that_power_factor_per_cm3": {"300 K": 1e+20, "600 K": 5e+20}, "seebeck_coefficient_at_that_power_factor_microvolt_per_K": {"300 K": 101, "600 K": 101}}, "gap_of_these_bands_eV": 0.73}, "ground_state": {"method": "r²SCAN+rVV10", "program": "dft", "energy_above_hull_meV_per_atom": 81, "magnetic_order": "none"}, "notes_on_the_results": {"notes": ["The undoped crystal's own electrons and holes change the coefficient by 10 μV/K or more up to 10¹⁸ per cm³ at 900 K, and the second set's often at heavier doping and lower temperature too. Those values hang on the gap, and on giving electrons and holes the same relaxation time. r²SCAN usually makes a gap too narrow. HSE06 gives these bands a gap of 0.98 eV.", "The bands have a gap of 0.73 eV, against a gap of 0.86 eV without spin–orbit coupling.", "Within 0.3 eV of their top, the valence bands have maxima at Γ (one valley) and at Γ (one valley, 0.08 eV lower).", "The undoped values hang on the gap, and the coefficient above all on the assumption that electrons and holes have the same relaxation time. At 600 K they hold only for a perfect crystal, since a real one's defects can outnumber so few carriers. At 300 K the gap is too wide for the sums to give them.", "The highest power factor is sought among the dopings of 10¹⁷ to 10²¹ per cm³ that give the coefficient the carriers' own sign, and leave the Fermi level within 0.5 eV of the gap. At 300 and 600 K its coefficient is under 100 μV/K in size, so the carriers' own conduction of heat would leave a poor thermoelectric."]}, "run_times": {"this_property": ["r²SCAN single point, 2 runs (8 atoms): 7 s (36 k-points) and 9 s (147 k-points) on 4 vCPUs (AMD EPYC).", "r²SCAN single point with band energies, 4 runs (8 atoms, 5×5×5 k-mesh): from 7 s (bands at 11 k-points) to 19 s (bands at 61 k-points) on 4 vCPUs (AMD EPYC), summing to 50 s.", "r²SCAN+SOC single point with band energies, 4 runs (8 atoms, 75 k-points): from 12 s (bands at 20 k-points) to 37 s (bands at 87 k-points) on 16 vCPUs (AMD EPYC), summing to 94 s.", "BoltzTraP2, band interpolation and Boltzmann transport (8 atoms, 16 bands, 159 irreducible k-points): 9 s on 4 vCPUs (AMD EPYC).", "BoltzTraP2, band interpolation and search for valleys (8 atoms, 16 bands, 159 irreducible k-points): 9 s on 4 vCPUs (AMD EPYC).", "Together these used 31 vCPU-minutes."]}}